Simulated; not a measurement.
{"formula": "Ca2Ti6O11N2", "space_group": "Cm", "property": "relaxed structure and formation energy", "method": {"name": "r²SCAN", "program": "dft", "known_error": "On oxides and halides in our tests, it missed measured formation enthalpies by 0.07 eV per atom and volumes by 1% on average. Its competing phases and elements may have used any of our builds. Put on one zero, their energies agreed within 0.13 meV per atom in nine of ten, but about one magnetic run in fifty ended in another state."}, "notes": ["The hull is built from a list of measured and predicted phases of these elements, in the same method. Most of those were relaxed by a learned potential and then loosely by DFT, which in a few left the potential's cell as it was.", "In our tests the cohesive energies of 22 transition metals missed by 0.4 eV per atom on average, and a compound carries its elements' errors in proportion.", "A label such as Ca1 counts that element's sites, in the structure's order.", "The relaxed crystal is itself among the listed phases, one from the Materials Project.", "The gap in r²SCAN is typically 20 to 30% too narrow, by our tests."], "caution": "Some of these results are doubtful; see the notes after them.", "structure": {"cell": {"a": 14.825, "b": 3.735, "c": 9.498, "beta": 101.16}, "sites": [["Ca", "2a", 0, 0, 0], ["Ca", "2a", 0.0825, 0, 0.5376], ["Ti", "2a", 0.3088, 0, 0.0493], ["Ti", "2a", 0.3665, 0, 0.3762], ["Ti", "2a", 0.4213, 0, 0.6986], ["Ti", "2a", 0.6588, 0, 0.8742], ["Ti", "2a", 0.6915, 0, 0.2405], ["Ti", "2a", 0.7686, 0, 0.555], ["O", "2a", 0.1735, 0, 0.9176], ["O", "2a", 0.2285, 0, 0.2306], ["O", "2a", 0.2845, 0, 0.5771], ["O", "2a", 0.3793, 0, 0.9221], ["O", "2a", 0.4074, 0, 0.2063], ["O", "2a", 0.5326, 0, 0.8315], ["O", "2a", 0.5893, 0, 0.1073], ["O", "2a", 0.6499, 0, 0.4153], ["O", "2a", 0.6758, 0, 0.6935], ["O", "2a", 0.7703, 0, 0.0481], ["O", "2a", 0.8881, 0, 0.706], ["N", "2a", 0.4688, 0, 0.5328], ["N", "2a", 0.8249, 0, 0.3929]], "relaxed_in": "r²SCAN", "before_relaxation": {"source": "a calculated one from the Materials Project", "space_group": "Cm", "cell": {"a": 15.011, "b": 3.774, "c": 9.439, "beta": 99.62}, "sites": [["Ca", "2a", 0, 0, 0], ["Ca", "2a", 0.0895, 0, 0.5189], ["Ti", "2a", 0.3093, 0, 0.0098], ["Ti", "2a", 0.3732, 0, 0.3399], ["Ti", "2a", 0.4252, 0, 0.6655], ["Ti", "2a", 0.6588, 0, 0.8489], ["Ti", "2a", 0.6993, 0, 0.2096], ["Ti", "2a", 0.7747, 0, 0.5226], ["O", "2a", 0.1782, 0, 0.886], ["O", "2a", 0.2339, 0, 0.1974], ["O", "2a", 0.2898, 0, 0.5403], ["O", "2a", 0.3796, 0, 0.8779], ["O", "2a", 0.413, 0, 0.1616], ["O", "2a", 0.5348, 0, 0.7939], ["O", "2a", 0.5975, 0, 0.072], ["O", "2a", 0.6561, 0, 0.3848], ["O", "2a", 0.682, 0, 0.6655], ["O", "2a", 0.7751, 0, 0.0148], ["O", "2a", 0.8917, 0, 0.665], ["N", "2a", 0.4733, 0, 0.4932], ["N", "2a", 0.8304, 0, 0.3538]]}}, "values": {"formation_energy_eV_per_atom": -3.031, "energy_above_hull_meV_per_atom": 88, "cohesive_energy_eV_per_atom": 6.51, "band_gap_eV": 2.41, "gap_is_direct": false, "least_direct_gap_eV": 2.45, "density_g_per_cm3": 3.68, "volume_Å3_per_atom": 12.29, "magnetic_order": "none", "dimensions_of_bonding": 3, "is_polar": true, "nearest_neighbours_Å": {"Ti–O": 1.74, "Ti–N": 1.84, "Ca–O": 2.4}, "neighbours": {"Ca1": "10 O at 2.40 to 3.20 Å [1 more O at 3.52 Å]", "Ca2": "5 O (2 at 2.51, 2 at 2.61 and 1 at 2.95 Å) and 2 N at 2.51 Å", "Ti1": "6 O at 1.74 to 2.28 Å [TiO₆ octahedron, uneven bonds, angles 76 to 102°]", "Ti2": "3 O (1 at 1.83, 1 at 2.24 and 1 at 2.45 Å) and 3 N (1 at 1.91 and 2 at 1.98 Å) [TiO₃N₃ octahedron, uneven bonds, angles 74 to 110°]", "Ti3 and Ti6": "1 N at 1.84 to 1.89 Å and 5 O at 1.87 to 2.33 Å [TiNO₅ octahedron, uneven bonds, angles 75 to 100°]", "Ti4": "5 O at 1.78 to 2.10 Å [1 more O at 2.62 Å]", "Ti5": "5 O (4 at 1.77 to 1.95 and 1 at 2.35 Å) and 1 N at 2.21 Å [TiO₅N octahedron, uneven bonds, angles 77 to 104°]", "O1": "3 Ti (2 at 1.92 and 1 at 2.15 Å, the nearest two 154° apart) and 1 Ca at 2.83 Å", "O2": "4 Ti (2 at 1.95, 1 at 2.24 and 1 at 2.28 Å, the nearest two 146° apart)", "O3": "4 Ti (2 at 1.89, 1 at 2.13 and 1 at 2.45 Å, the nearest two 163° apart) and 1 Ca at 2.95 Å", "O4 and O9": "2 Ti (1 at 1.74 to 1.78 and 1 at 2.08 to 2.33 Å) (147 to 159° apart) and 2 Ca at 2.59 to 2.61 Å", "O5": "2 Ti at 1.83 and 1.87 Å (111° apart) and 2 Ca at 3.20 Å", "O6": "2 Ti at 1.84 and 1.87 Å (151° apart) and 2 Ca at 2.57 Å", "O7": "1 Ti at 1.77 Å and 2 Ca at 2.40 Å", "O8": "2 Ti at 1.88 and 1.99 Å (101° apart) and 2 Ca at 2.51 Å", "O10": "4 Ti (2 at 1.95, 1 at 2.10 and 1 at 2.35 Å)", "O11": "3 Ti (2 at 1.94 and 1 at 2.05 Å) and 1 Ca at 2.96 Å", "N1": "2 Ti at 1.84 and 1.91 Å (107° apart) and 2 Ca at 2.51 Å", "N2": "4 Ti (1 at 1.89, 2 at 1.98 and 1 at 2.21 Å)"}, "shortest_distances_of_other_pairs_Å": {"Ti–Ti": 2.98, "Ca–Ti": 3.31, "Ca–Ca": 3.74}, "lowest_mixture_of_other_formulas": [{"formula": "CaTi2O5", "space_group": "Pbam", "share_of_atoms": 0.762, "formation_energy_eV_per_atom": -3.408, "structure_is_by_analogy": true}, {"formula": "Ti8N9", "space_group": "P-1", "share_of_atoms": 0.152, "formation_energy_eV_per_atom": -1.872, "structure_is_from": "our own calculations"}, {"formula": "TiO2", "space_group": "I4_1/amd", "share_of_atoms": 0.071, "formation_energy_eV_per_atom": -3.326, "structure_is_from": "the Materials Project"}, {"formula": "N2", "space_group": "Pa-3", "share_of_atoms": 0.015, "formation_energy_eV_per_atom": -0.016, "structure_is_from": "the Materials Project"}], "energy_above_that_mixture_meV_per_atom": 88}, "notes_on_the_results": {"notes": ["DFT reaches this structure both by itself and after a learned potential has taken the relaxation's first steps. No distortion of lower symmetry was looked for, except any that an order of spins or orbitals brings, so the crystal may be unstable against one.", "The crystal's relaxation moved far from the starting structure.", "Through its 10 O, Ca1 shares faces with 2 Ca and 2 Ti, edges with 4 Ti, and corners with 6 Ti. Through its 5 O and 2 N, Ca2 shares faces with 2 Ca and 2 Ti, and corners with 10 Ti. Through its 3 to 6 O and 0 to 3 N, each Ti shares faces with 0 to 2 Ca, edges with 0 to 2 Ca and 2 to 6 Ti, and corners with 1 to 5 Ca and 2 to 5 Ti (Ti–O/N–Ti 100 to 163°).", "The formation energy is relative to fcc Ca, ω-Ti (lower in r²SCAN than its usual form), O₂ molecules and N₂ molecules.", "Another structure of this formula, one from the Materials Project in space group Cm too but with its atoms arranged differently, lies 19 meV per atom below the crystal. That structure has a formation energy of −3.050 eV per atom and 12.2 Å³ per atom, and is listed with 21 atoms in its primitive cell. On its own mesh of k-points, that structure's gap is 2.1 eV in r²SCAN.", "The TiO₂ in the mixture lies 14 meV per atom below its usual form, which is in space group P4_2/mnm (COD 9001681).", "No moments survive from a start with parallel spins.", "The band gap is indirect, from a point near k = (0, 0.33, 0) to Γ. The least direct gap lies at Γ. Here k is in the reciprocal axes of the conventional cell."]}, "run_times": {"relaxation_and_ground_state": ["The learned potential PET-MAD, first guess at the structure, which DFT may not use (21 atoms): 16 s on 4 vCPUs (AMD EPYC).", "r²SCAN single point, 2 runs (21 atoms, 36 k-points, spin-polarised): 20 to 26 s each on 4 vCPUs.", "r²SCAN single point (21 atoms, 144 k-points): 26 s on 16 vCPUs (Intel Xeon).", "r²SCAN relaxation, 2 runs (21 atoms): 10 s (24 k-points, 7 steps) and 18 s (36 k-points, 8 steps) on 16 vCPUs (Intel Xeon).", "r²SCAN single point with band energies, 2 runs (21 atoms, 36 k-points): 25 s (bands at 31 k-points) and 26 s (bands at 89 k-points) on 16 vCPUs (Intel Xeon).", "Together these used 32 vCPU-minutes."]}}